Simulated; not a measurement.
{"formula": "Sr3Ga2Si", "space_group": "Pnma", "property": "relaxed structure and formation energy", "method": {"name": "r²SCAN", "program": "dft", "known_error": "On alloys and other crystals with few anions or none in our tests, it missed measured formation enthalpies by 0.05 eV per atom and volumes by 1.5% on average. Its competing phases and elements may have used any of our builds. Put on one zero, their energies agreed within 0.13 meV per atom in nine of ten, but about one magnetic run in fifty ended in another state."}, "notes": ["A learned potential took the relaxation's first steps, and DFT finished it. No distortion of lower symmetry was looked for, except any that an order of spins or orbitals brings, so the crystal may be unstable against one.", "The hull is built from a list of measured and predicted phases of these elements, in the same method. Most of those were relaxed by a learned potential and then loosely by DFT, which in a few left the potential's cell as it was.", "The states at the Fermi level are averaged over about 0.1 eV.", "A label such as Sr1 counts that element's sites, in the structure's order.", "The formation energy is relative to fcc Sr (ferromagnetic in r²SCAN, unlike the real metal; the moments lower that metal by about 8 meV per Sr atom), α-Ga and diamond Si.", "Our list of phases has no other structure of this formula, so none was compared."], "caution": "Some of these results are doubtful; see the notes after them.", "values": {"formation_energy_eV_per_atom": -0.449, "energy_above_hull_meV_per_atom": 83, "cohesive_energy_eV_per_atom": 3.07, "band_gap_eV": 0.0, "states_at_fermi_level_per_eV_per_atom": 0.59, "unenhanced_sommerfeld_coefficient_mJ_per_K2_per_mol_of_atoms": 1.4, "density_g_per_cm3": 3.91, "volume_Å3_per_atom": 30.46, "magnetic_order": "ferromagnetic", "kind_of_order_is_decided_in_this_method": false, "net_moment_μB_per_formula_unit": 0.18, "dimensions_of_bonding": 3, "is_polar": false, "nearest_neighbours_Å": {"Ga–Si": 2.54, "Sr–Si": 3.17, "Sr–Ga": 3.28}, "neighbours": {"Sr1": "5 Ga (2 at 3.30, 2 at 3.36 and 1 at 3.77 Å), 1 Si at 3.40 Å and 9 Sr at 4.17 to 4.33 Å", "Sr2": "2 Si at 3.17 Å, 4 Ga (2 at 3.28, 1 at 3.39 and 1 at 3.40 Å) and 9 Sr at 4.03 to 4.33 Å", "Sr3": "3 Si (2 at 3.28 and 1 at 3.37 Å), 5 Ga (2 at 3.32, 1 at 3.35 and 2 at 3.39 Å) and 8 Sr at 3.90 to 4.23 Å", "Ga1": "1 Si at 2.62 Å and 7 Sr (6 at 3.28 to 3.32 and 1 at 3.77 Å)", "Ga2": "2 Si at 2.54 Å (112° apart) and 7 Sr at 3.35 to 3.40 Å", "Si": "3 Ga (2 at 2.54 and 1 at 2.62 Å) and 6 Sr at 3.17 to 3.40 Å"}, "lowest_mixture_of_other_formulas": [{"formula": "SrGa2", "space_group": "P6/mmm", "share_of_atoms": 0.5, "formation_energy_eV_per_atom": -0.602, "structure_is_from": "the Materials Project"}, {"formula": "Sr2Si", "space_group": "Pnma", "share_of_atoms": 0.5, "formation_energy_eV_per_atom": -0.463, "structure_is_from": "the Materials Project"}], "energy_above_that_mixture_meV_per_atom": 83}, "structure": {"cell": {"a": 12.88, "b": 4.212, "c": 13.474}, "sites": [["Sr", "4c", 0.0702, 0.25, 0.1231], ["Sr", "4c", 0.1979, 0.25, 0.7954], ["Sr", "4c", 0.3855, 0.25, 0.053], ["Ga", "4c", 0.2992, 0.25, 0.4816], ["Ga", "4c", 0.4614, 0.25, 0.8152], ["Si", "4c", 0.1339, 0.25, 0.3677]], "relaxed_in": "r²SCAN", "before_relaxation": {"source": "a calculated one from the Alexandria database", "space_group": "Pnma", "cell": {"a": 12.934, "b": 4.229, "c": 13.532}, "sites": [["Sr", "4c", 0.068, 0.25, 0.1236], ["Sr", "4c", 0.2, 0.25, 0.7934], ["Sr", "4c", 0.3853, 0.25, 0.0531], ["Ga", "4c", 0.3009, 0.25, 0.4821], ["Ga", "4c", 0.463, 0.25, 0.8151], ["Si", "4c", 0.1337, 0.25, 0.369]]}}, "notes_on_the_results": {"notes": ["The magnetic order is undecided, since no order with opposed spins was tried. DFT often gives a metal weak moments that the real one lacks, so this one's may not be real."]}, "run_times": {"relaxation_and_ground_state": ["The learned potential PET-MAD, first guess at the structure, which DFT may not use (24 atoms): 13 s on 4 vCPUs (AMD EPYC).", "r²SCAN single point (24 atoms, 12 k-points, spin-polarised): 62 s on 4 vCPUs (Intel Xeon).", "r²SCAN single point, 4 runs (24 atoms): from 11 s (60 k-points, light settings) to 87 s (126 k-points, spin-polarised) on 16 vCPUs (Intel Xeon), summing to 2.6 min.", "r²SCAN relaxation, 2 runs (24 atoms, 48 k-points, spin-polarised, 5 steps): 74 to 86 s each on 16 vCPUs (Intel Xeon).", "r²SCAN single point with band energies (24 atoms, 126 k-points, bands at 84 k-points, spin-polarised): 2.8 min on 16 vCPUs (Intel Xeon).", "Together these used 2.2 vCPU-hours."]}}